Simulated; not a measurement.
{"formula": "Ba4P2O", "space_group": "Cmce", "property": "core-level shift in X-ray photoemission", "of": {"line": "P 2p", "reference": "CoP, in space group 62"}, "method": {"name": "r²SCAN without spin–orbit coupling, with a core electron taken out of one atom in a supercell of 56 atoms, and the valence electrons relaxed (ΔSCF). Our own script subtracts the reference crystal's result", "program": "VASP 6.6.1, with our DFT code and pydefect 0.10.1 for a charged supercell's images", "known_error": "In our tests on 16 lines of oxides with a gap, 11 shifts were 0.4 to 1.5 eV above the measured ones, by 1.1 on average, and the others, which were Ti's and those of the narrow-gap Bi₂O₂Se, were up to 0.8 below them."}, "notes": ["The hole leaves the supercell charged. The screening part includes a correction of +0.22 eV for its periodic images, with the electrons' permittivity of 6.6 to 7.6 that our DFT code gives in r²SCAN.", "Counted from the valence band's top, as the known error's measurements of such crystals are too, a shift tells as much of that top as of the atom's charge. Counted from the Fermi level, as most spectra are, the line would lie higher by up to that top's real distance from the conduction band. The top is r²SCAN's, whose error differs between kinds of state, so a small shift between two crystals with unlike tops may be the functional's.", "A positive shift is a higher binding energy than the reference's. The initial-state part is from the level's depth in the ground state, and the screening part is positive where the hole is screened less well than in the reference. Satellites, vibrations and surfaces are left out.", "The level's depth is from the crystal's own cell, and the screening part from two runs of the supercell with the same settings, with the hole and without. There the hole's atom is a species of its own, and the others may have softer PAW files.", "The reference was calculated at its measured structure.", "The remaining notes are on the crystal's structure and ground state.", "The gap in r²SCAN+rVV10 is typically 20 to 30% too narrow, by our tests."], "structure": {"cell": {"a": 7.13, "b": 16.552, "c": 7.447}, "sites": [["Ba", "8e", 0.25, 0.0178, 0.25], ["Ba", "8f", 0, 0.1763, 0.9414], ["P", "8f", 0, 0.1351, 0.5214], ["O", "4a", 0, 0, 0]], "relaxed_in": "r²SCAN+rVV10", "starting_structure": "a calculated one from the Materials Project"}, "values": {"binding_energy_from_the_valence_band_top_eV": 126.32, "binding_energy_shift_eV": -3.18, "initial_state_part_eV": -3.53, "screening_part_eV": 0.35, "counted_from": "the valence band's top", "reference_counted_from": "the Fermi level"}, "ground_state": {"method": "r²SCAN+rVV10", "program": "our DFT code", "energy_above_hull_meV_per_atom": 0, "magnetic_order": "none"}, "run_times": {"this_property": ["Our DFT code, r²SCAN DFPT permittivity and Born charges with their ground state (14 atoms, 48 k-points, 6×6×6 k-mesh for the density and further k-points of its own for the field's response): 75 s on 16 vCPUs (AMD EPYC).", "pydefect, image-charge correction: 1 s on 4 vCPUs (Intel Xeon).", "Its runs, timed or not, include those on its reference."]}}